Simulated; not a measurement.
{"formula": "C15H19NO5", "space_group": "P-1", "property": "effective masses", "method": {"name": "r²SCAN+rVV10 without spin–orbit coupling or phonons, as the bare bands' conductivity masses, averaged over each edge's carriers at 300 K", "program": "The DFT code and BoltzTraP2 26.3.1"}, "notes": ["A carrier's mass is the harmonic mean over directions.", "The distance to the next band is the least at one k-point, among the states within 0.1 eV of the edge.", "A density-of-states mass gives the effective density of states at 300 K, and can lie under the conductivity mass where a band isn't parabolic.", "Values are capped at 50 mₑ. A heavier mass is only rough, and the interpolation's noise can make it far too light.", "Coordinates of k are in the reciprocal axes of the conventional cell.", "The remaining notes are on the crystal's structure and ground state.", "In a crystal of molecules, the gap in r²SCAN+rVV10 was typically 35 to 45% narrower than by G₀W₀ in our tests."], "caution": "Some of these results are doubtful; see the notes after them.", "structure": {"cell": {"a": 7.055, "b": 7.186, "c": 15.199, "alpha": 90.18, "beta": 86.51, "gamma": 62.31}, "sites": [["C", "2i", 0.0172, 0.4849, 0.2781], ["C", "2i", 0.0605, 0.8558, 0.6214], ["C", "2i", 0.1429, 0.1177, 0.4205], ["C", "2i", 0.1663, 0.4969, 0.1359], ["C", "2i", 0.2023, 0.3696, 0.6773], ["C", "2i", 0.2013, 0.6261, 0.067], ["C", "2i", 0.2068, 0.4066, 0.3361], ["C", "2i", 0.2166, 0.808, 0.0875], ["C", "2i", 0.2301, 0.5515, 0.9797], ["C", "2i", 0.2491, 0.4491, 0.5904], ["C", "2i", 0.2657, 0.6532, 0.5942], ["C", "2i", 0.2613, 0.9154, 0.0205], ["C", "2i", 0.2689, 0.6599, 0.912], ["C", "2i", 0.2837, 0.8402, 0.9342], ["C", "2i", 0.2905, 0.1781, 0.3631], ["H", "2i", 0.0318, 0.8716, 0.6932], ["H", "2i", 0.0113, 0.353, 0.2452], ["H", "2i", 0.0913, 0.9869, 0.6032], ["H", "2i", 0.0994, 0.2027, 0.4846], ["H", "2i", 0.1284, 0.4635, 0.5454], ["H", "2i", 0.1682, 0.514, 0.3935], ["H", "2i", 0.2054, 0.2175, 0.664], ["H", "2i", 0.1975, 0.8633, 0.1555], ["H", "2i", 0.2235, 0.4069, 0.9659], ["H", "2i", 0.2391, 0.9518, 0.4349], ["H", "2i", 0.2759, 0.0552, 0.0351], ["H", "2i", 0.291, 0.6045, 0.8439], ["H", "2i", 0.3227, 0.6725, 0.5278], ["H", "2i", 0.3381, 0.4159, 0.2978], ["H", "2i", 0.3905, 0.6351, 0.6375], ["H", "2i", 0.3634, 0.2502, 0.7808], ["H", "2i", 0.3416, 0.0786, 0.3027], ["H", "2i", 0.4015, 0.324, 0.5615], ["H", "2i", 0.4372, 0.1353, 0.3971], ["O", "2i", 0.0499, 0.6086, 0.2074], ["O", "2i", 0.2377, 0.3075, 0.1264], ["O", "2i", 0.3208, 0.9017, 0.7868], ["O", "2i", 0.3666, 0.3406, 0.734], ["O", "2i", 0.3524, 0.1063, 0.8828], ["N", "2i", 0.3221, 0.9562, 0.8628]], "relaxed_in": "r²SCAN+rVV10", "starting_structure": "a measured one from the Crystallography Open Database"}, "values": {"electron_mass_mₑ": 14, "electron_masses_by_direction_mₑ": {"at 3° from b": 5.5, "at 5° from the normal to the bc plane": 39, "normal to the ab plane": "over 50"}, "electron_density_of_states_mass_mₑ": 8.3, "effective_density_of_conduction_states_at_300_K_per_cm3": 6e+20, "conduction_bottom_at": "zone-boundary point k = (0.5, 0.5, 0)", "distance_to_the_next_conduction_band_eV": 0.07, "hole_mass_mₑ": "over 50", "hole_masses_by_direction_mₑ": {"at 2° from [110]": "over 50", "at 9° from [1−10]": "over 50", "at 6° from c": "over 50"}, "hole_density_of_states_mass_mₑ": 23, "effective_density_of_valence_states_at_300_K_per_cm3": 2.8e+21, "valence_top_at": "zone-boundary point k = (0, 0.5, 0)", "distance_to_the_next_valence_band_eV": 0.0}, "ground_state": {"method": "r²SCAN+rVV10", "program": "dft", "energy_above_hull_meV_per_atom": 244, "magnetic_order": "none"}, "notes_on_the_results": {"notes": ["Electrons, whose edge lies at the zone-boundary point k = (0.5, 0.5, 0): 5.46 mₑ at 3° from b, 39.2 at 5° from the normal to the bc plane and over 11000 normal to the ab plane, with a harmonic mean of 14.4. Their density-of-states mass, with all bands and valleys, is 8.29 mₑ. At the edge's own wavevector, the next band lies 0.39 eV higher. Among the states within 0.1 eV of the edge, that vertical distance falls to about 0.07 eV.", "The valence band comes within 0.02 eV of its top at the zone-boundary point k = (0.5, 0.5, 0) too.", "Holes, whose edge lies at the zone-boundary point k = (0, 0.5, 0): 87 mₑ at 2° from [110], 110 at 9° from [1−10] and 130 at 6° from c, with a harmonic mean of 110. Their band comes within 0.02 eV of that edge at the zone-boundary point k = (0.5, 0.5, 0), where the gap counts as direct. Their density-of-states mass, with all bands and valleys, is 23.3 mₑ. At the edge's own wavevector, the next band lies 0.02 eV lower. Among the states within 0.1 eV of the edge, that vertical distance falls to zero.", "HSE06 puts the conduction bottom at zone-boundary point k = (0.5, 0.5, 0.5), so the electrons' masses may differ from these.", "HSE06 puts the valence top at zone-boundary point k = (0.5, 0.5, 0.5), so the holes' masses may differ from these.", "The remaining notes are on the crystal's structure and ground state.", "Its volume ends 8% smaller than in the measured structure from which it began. The calculation leaves out thermal and zero-point expansion."], "on_the_method": {"known_error": "We have no test on crystals of molecules or on bands as narrow as its electrons' and holes', whose masses depend strongly on the functional, and whose real carriers often hop as small polarons."}}, "run_times": {"this_property": ["r²SCAN+rVV10 single point with band energies, 4 runs (80 atoms, 18 k-points): from 27 s (bands at 50 k-points) to 2.6 min (bands at 320 k-points) on 16 vCPUs (Intel Xeon), summing to 6.8 min.", "BoltzTraP2, band interpolation and Boltzmann transport (80 atoms, 6 bands, 219 irreducible k-points): 3 s on 4 vCPUs (AMD EPYC).", "Together these used 1.8 vCPU-hours."]}}